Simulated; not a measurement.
{"subject": "A step of wet etching: the W–O bond of WO₂(OH)–OWO₂OH, attacked in water by F⁻, with no further water molecules", "context": "The cluster is a free molecule that stands for one site of WO₃, as on the metal in an oxidising bath, with no lattice to hold it. A metal starts with at most four neighbours here, fewer than it has in many solids, and so may react far more easily than its film. Its levels include its uptake of water, which is taken to be fast, so they aren't like for like with a nonmetal's. It can take up only the case's own few waters, which it shares with any second metal, so it may still have too few. The etchant is met in ammonium fluoride and buffered HF. Clusters and etchants are crossed systematically, so this needn't be a workable etch, and one step's rate isn't a film's etch rate.", "cluster_smiles": "[O]=[W](=[O])([OH])[O:2][W:1](=[O])(=[O])[OH]", "etchant_smiles": "[F-:3]", "numbered_atoms": "1 is the centre, 2 leaves it, and 3 or an atom like it attacks. Protons on N, O, S and halogens are free to move, so the names are of the starting forms.", "total_charge": -1, "method": {"search": "A learned potential (OrbMol-v2), with a correction for the solvent that we fitted to DFT, searched at random for the complexes, intermediates and saddles, with protons passing directly or by way of the other molecules. It kept only paths on which the named etchant breaks the named bond, though a water may bind the centre too, and which leave the cluster's other bonds whole. So an attack by another of the molecules, on another bond or on a capping group may be faster. It also left out structures with a further bridge to a metal, which can be much lower. Most of that search ran on a quicker network that we taught to copy the potential, which then refined the lowest. A second search tried more of the waters on each metal, and other ways of sharing them and their protons, at the minima and saddles of the likelier paths, and a third did so again at those that then seemed to decide the barrier. DFT converged those that seemed clearly lower, and ωB97M-V chose among them. B3LYP-D4 binds each of a metal's ligands about 10 kJ/mol more weakly than ωB97M-V. That, and its liking for H₃O⁺, were then allowed for in choosing those forms, the paths and the side wells. All structures are closed shells, so no path by way of radicals, or of the solid's own electrons and holes, was searched.", "structures_and_vibrations": "B3LYP-D4 in PySCF, in a C-PCM continuum of water with SMD's radii (but at least 2 Å for metals), then converged the lowest candidates, followed each saddle downhill to both its ends by relaxations in short steps, and gave the vibrations, by differences of its forces. Its basis is def2-SVP on H to F, and def2-TZVP on heavier atoms without the main groups' f functions, with diffuse functions on N, chalcogens and halogens. Every structure, vibration and energy here is from DFT or beyond. ", "energies": "Final energies are single points by PySCF, in the def2-TZVPD basis with density fitting, in SMD's continuum of water at 25 °C, with SMD18's radii for Br and I and at least 2 Å for each metal. Elements past Kr have def2's scalar-relativistic core potentials, and there is no other relativity, no spin–orbit coupling and no counterpoise correction. The second continuum is C-PCM, with 1.2 times the van der Waals radii (1.32 Å for H, and at least 2.4 Å for metals) and no surface tensions. The values in a vacuum are on the same structures. There most ions with two or more negative charges don't bind their last electrons, which only the basis holds in. CCSD(T) is a composite estimate of its basis limit in a vacuum, with ωB97M-V's solvation energy added: Hartree–Fock in quadruple zeta, MP2's correlation extrapolated from triple and quadruple zeta (both by PySCF), and Psi4's DLPNO-CCSD(T) less its local MP2 in triple zeta, with its normal cut-offs, but for a tight one on pairs and looser ones on triples. The bases are jun-cc-pV(n+d)Z for H, B to F and Al to Cl, cc-pwCVnZ for the d block, and aug-cc-pwCVnZ less its highest diffuse shell for the heavier p block, with core potentials from Cu on. The d block's outer cores and the heavier p block's d shells are correlated, and other cores are frozen. On 14 small reactions of ours, the local approximation was 0.014 eV (0.6% of their mean size) from canonical CCSD(T) on average, and at most 0.04 eV (3%), and bound every complex a little too weakly.", "charges_and_bond_orders": "Charges, Wiberg's bond orders (both in intrinsic atomic orbitals) and frontier levels are ωB97M-V's in SMD. Atoms are numbered by their lines in that point's own structure, and angles are in degrees.", "free_energies": "A free energy adds to each method's energy the zero-point and thermal terms of a rigid rotor and harmonic oscillator, with Grimme's free-rotor entropy for soft modes, at 1 mol/L. Each state is the lowest arrangement that was found for it, with no symmetry number or entropy of conformers, so values are for one bond. Changes of conformer and of hydrogen bonds, the moves of protons away from an intermediate's centre or within the reactants' and products' complexes, and a metal's uptake of water are all taken to be fast.", "barriers_and_rates": "The barrier is the largest rise in free energy along the path, from the separate reactants, their complex, or any intermediate that is reached before that rise's top. B3LYP-D4, with estimated thermal terms, judges which minima off the path are so reached. But where such a minimum seemed deep enough to raise the barrier, and its way in lay within about 30 kJ/mol of that top, ωB97M-V at 25 °C settles it for all methods. Every method's barrier is along the path that is lowest by ωB97M-V, which needn't be its own lowest. Rates are Eyring's, with no tunnelling or recrossing. The continuum is that of pure water at 25 °C at every temperature, which is a rough stand-in for a hot or concentrated bath, and its own entropy is counted in the energy. Bringing molecules together costs a gas's entropy here, so a barrier from the separate reactants probably grows too fast with temperature, by roughly 15 kJ/mol in 100 K, and these rates give no reliable activation energy."}, "known_errors": "These calculations missed their check against measurements, in every method. On 31 measured rates of molecules in water, ωB97M-V's barriers are 13 kJ/mol (17%) off on average, which is over a hundredfold in rate. It orders 49 of 53 clearly different pairs of molecules' rates rightly, but its differences are about as far off as the measured ones are large. Against 19 etch rates of Si, Ge and their compounds, each taken as one site's barrier, it's 27 kJ/mol (30%) off, and orders only 16 of 21 clear pairs rightly, so it doesn't predict selectivities. Its 22 activation energies are 30 kJ/mol (51%) too low on average. No molecule tested an oxidation, fluoride's attack on Si, or any bond of Si or Ge but Si–O, and nothing tested HfO₂, ZrO₂, a low-k film or any III–V compound but AlN. For metals, ωB97M-V's barriers are 15 kJ/mol (29%) too low on average for eight exchanges on dissolved Al and Ga. Against nine etch rates of metals' oxides they are 44 (54%) too low, and order only 8 of 14 clear pairs rightly. The continuum alone hydrates a small ion too weakly, so with few waters the separate reactants lie too high, by tens of kJ/mol where there are none, and the levels above them are too low. The barrier can still be much higher, with so little water to carry a proton or hydrate the group that leaves. In our own tests, three new searches in place of the one, with an earlier and less thorough way of following them up, moved 102 barriers by 4 kJ/mol (6%) on average, 13 of them by over 10, and by at most 26. Converging and vibrating the structures again in a triple-zeta basis on every atom moved 21 smaller cases' barriers by 1.2 kJ/mol (1.4%) on average, and by at most 4. The forces leave out the grid's response. Adding it, on a finer grid, moved 34 structures' free energies by 0.3 kJ/mol on average (0.4% of a typical barrier), and by at most 3.", "separate_reactants": {"about": "The zero of every level is the cluster alone at 1 mol/L, and the etchant together with its waters at 1 mol/L, each in the continuum. Its metal has taken up no more water there, so the other levels include any that it then binds.", "cluster": {"centre": "W6", "centre's_charge": 2.16, "centre's_neighbours": [{"atoms": "W6–O5", "group": "O(W), which leaves", "length_ang": 1.892, "bond_order": 0.8, "charge": -0.81, "hydrogen_bonds_accepted": 0}, {"atoms": "W6–O7", "group": "OH", "length_ang": 1.877, "bond_order": 0.91, "charge": -0.78, "hydrogen_bonds_accepted": 0, "angle_from_the_leaving_atom": 113}, {"atoms": "W6–O8", "group": "O", "length_ang": 1.726, "bond_order": 1.68, "charge": -0.71, "hydrogen_bonds_accepted": 0, "angle_from_the_leaving_atom": 110}, {"atoms": "W6–O9", "group": "O", "length_ang": 1.725, "bond_order": 1.69, "charge": -0.71, "hydrogen_bonds_accepted": 0, "angle_from_the_leaving_atom": 109}], "highest_filled_eV": -11.31, "lowest_empty_eV": 0.129, "imaginary_modes_counted_as_real_per_cm": ["20i"]}, "etchant_with_its_waters": {"molecules": "F⁻", "highest_filled_eV": -10.196}}, "mechanism": "binding first: the metal takes a new group, beside its waters or in place of one, and the bond breaks afterwards", "lowest_path_found": [{"point": "the reactants' complex", "molecules": "W₂HO₇⁻ + HF", "free_energy_at_25_C_kJ_per_mol": {"ωB97M-V": -85.8, "PBE0-D3(BJ)": -95.9, "r²SCAN-D4": -102.5, "LC-ωPBE-D3(BJ)": -81.0, "ωB97M-V in C-PCM": -98.6}, "energy_without_thermal_terms_by_ωB97M-V_kJ_per_mol": -116.2, "centre": "W6", "centre's_charge": 2.15, "centre's_neighbours": [{"atoms": "W6–O5", "group": "O(W), which leaves", "length_ang": 1.881, "bond_order": 0.85, "charge": -0.83, "hydrogen_bonds_accepted": 0}, {"atoms": "W6–O7", "group": "O", "length_ang": 1.732, "bond_order": 1.64, "charge": -0.74, "hydrogen_bonds_accepted": 0, "angle_from_the_leaving_atom": 109}, {"atoms": "W6–O8", "group": "O", "length_ang": 1.731, "bond_order": 1.66, "charge": -0.73, "hydrogen_bonds_accepted": 0, "angle_from_the_leaving_atom": 110}, {"atoms": "W6–O9", "group": "OH", "length_ang": 1.871, "bond_order": 0.93, "charge": -0.78, "hydrogen_bonds_accepted": 0, "angle_from_the_leaving_atom": 111}]}, {"point": "saddle 1", "what": "Between the two ends of its descents, W6–F10 forms and H11 moves from F10 to O4.", "unstable_mode_per_cm": "261i", "that_mode_mostly_changes": ["O4–H11", "F10–H11"], "free_energy_at_25_C_kJ_per_mol": {"ωB97M-V": -79.4, "PBE0-D3(BJ)": -83.6, "r²SCAN-D4": -99.3, "LC-ωPBE-D3(BJ)": -73.3, "ωB97M-V in C-PCM": -106.4}, "energy_without_thermal_terms_by_ωB97M-V_kJ_per_mol": -105.9, "centre": "W6", "centre's_charge": 2.11, "centre's_neighbours": [{"atoms": "W6–O5", "group": "O(W), which leaves", "length_ang": 1.91, "bond_order": 0.77, "charge": -0.83, "hydrogen_bonds_accepted": 0}, {"atoms": "W6–O7", "group": "O", "length_ang": 1.725, "bond_order": 1.71, "charge": -0.69, "hydrogen_bonds_accepted": 0, "angle_from_the_leaving_atom": 101}, {"atoms": "W6–O8", "group": "O", "length_ang": 1.729, "bond_order": 1.66, "charge": -0.73, "hydrogen_bonds_accepted": 0, "angle_from_the_leaving_atom": 112}, {"atoms": "W6–O9", "group": "OH", "length_ang": 1.901, "bond_order": 0.85, "charge": -0.8, "hydrogen_bonds_accepted": 0, "angle_from_the_leaving_atom": 124}, {"atoms": "W6–F10", "group": "FH", "length_ang": 2.453, "bond_order": 0.14, "charge": -0.58, "hydrogen_bonds_accepted": 0, "angle_from_the_leaving_atom": 80}], "other_changing_bonds": [{"atoms": "O4–H11", "length_ang": 1.262, "bond_order": 0.37}, {"atoms": "F10–H11", "length_ang": 1.108, "bond_order": 0.43}]}, {"point": "intermediate 1", "what": "an intermediate with the bond whole, and a new group other than water on the metal", "molecules": "W₂H₂O₇F⁻", "free_energy_at_25_C_kJ_per_mol": {"ωB97M-V": -113.9, "PBE0-D3(BJ)": -114.7, "r²SCAN-D4": -129.3, "LC-ωPBE-D3(BJ)": -109.4, "ωB97M-V in C-PCM": -137.0}, "energy_without_thermal_terms_by_ωB97M-V_kJ_per_mol": -152.8, "centre": "W6", "centre's_charge": 2.15, "centre's_neighbours": [{"atoms": "W6–O5", "group": "O(W), which leaves", "length_ang": 1.914, "bond_order": 0.78, "charge": -0.84, "hydrogen_bonds_accepted": 0}, {"atoms": "W6–O7", "group": "O", "length_ang": 1.726, "bond_order": 1.7, "charge": -0.7, "hydrogen_bonds_accepted": 0, "angle_from_the_leaving_atom": 100}, {"atoms": "W6–O8", "group": "O", "length_ang": 1.727, "bond_order": 1.69, "charge": -0.7, "hydrogen_bonds_accepted": 0, "angle_from_the_leaving_atom": 99}, {"atoms": "W6–O9", "group": "OH₂", "length_ang": 2.177, "bond_order": 0.34, "charge": -0.71, "hydrogen_bonds_accepted": 0, "angle_from_the_leaving_atom": 80}, {"atoms": "W6–F10", "group": "F", "length_ang": 1.932, "bond_order": 0.59, "charge": -0.57, "hydrogen_bonds_accepted": 0, "angle_from_the_leaving_atom": 153}]}, {"point": "saddle 2", "what": "Between the two ends of its descents, W6–O5 breaks and H11 moves from O7 to O4.", "unstable_mode_per_cm": "826i", "that_mode_mostly_changes": ["O7–H11", "O4–H11"], "free_energy_at_25_C_kJ_per_mol": {"ωB97M-V": -83.0, "PBE0-D3(BJ)": -88.6, "r²SCAN-D4": -106.4, "LC-ωPBE-D3(BJ)": -77.8, "ωB97M-V in C-PCM": -109.4}, "energy_without_thermal_terms_by_ωB97M-V_kJ_per_mol": -105.5, "centre": "W6", "centre's_charge": 2.12, "centre's_neighbours": [{"atoms": "W6–O5", "group": "O(W), which leaves", "length_ang": 2.669, "bond_order": 0.11, "charge": -0.77, "hydrogen_bonds_accepted": 0}, {"atoms": "W6–O7", "group": "O", "length_ang": 1.809, "bond_order": 1.19, "charge": -0.81, "hydrogen_bonds_accepted": 1, "angle_from_the_leaving_atom": 80}, {"atoms": "W6–O8", "group": "O", "length_ang": 1.739, "bond_order": 1.62, "charge": -0.76, "hydrogen_bonds_accepted": 0, "angle_from_the_leaving_atom": 172}, {"atoms": "W6–O9", "group": "O", "length_ang": 1.742, "bond_order": 1.57, "charge": -0.79, "hydrogen_bonds_accepted": 0, "angle_from_the_leaving_atom": 79}, {"atoms": "W6–F10", "group": "F", "length_ang": 1.909, "bond_order": 0.62, "charge": -0.55, "hydrogen_bonds_accepted": 0, "angle_from_the_leaving_atom": 71}], "other_changing_bonds": [{"atoms": "O4–H11", "length_ang": 1.163, "bond_order": 0.46}, {"atoms": "O7–H11", "length_ang": 1.256, "bond_order": 0.37}]}, {"point": "the products' complex", "molecules": "WH₂O₄ + WO₃F⁻", "free_energy_at_25_C_kJ_per_mol": {"ωB97M-V": -88.6, "PBE0-D3(BJ)": -95.9, "r²SCAN-D4": -106.5, "LC-ωPBE-D3(BJ)": -83.8, "ωB97M-V in C-PCM": -105.7}, "energy_without_thermal_terms_by_ωB97M-V_kJ_per_mol": -122.8, "centre": "W6", "centre's_charge": 2.14, "centre's_neighbours": [{"atoms": "W6–O5", "group": "OH(W), which leaves", "length_ang": 3.913, "bond_order": 0, "charge": -0.8, "hydrogen_bonds_accepted": 0}, {"atoms": "W6–O7", "group": "O", "length_ang": 1.764, "bond_order": 1.43, "charge": -0.8, "hydrogen_bonds_accepted": 1}, {"atoms": "W6–O8", "group": "O", "length_ang": 1.763, "bond_order": 1.44, "charge": -0.8, "hydrogen_bonds_accepted": 1}, {"atoms": "W6–O9", "group": "O", "length_ang": 1.745, "bond_order": 1.57, "charge": -0.8, "hydrogen_bonds_accepted": 0}, {"atoms": "W6–F10", "group": "F", "length_ang": 1.9, "bond_order": 0.64, "charge": -0.54, "hydrogen_bonds_accepted": 0}]}], "barrier": {"at_25_C_kJ_per_mol": {"ωB97M-V": 30.9, "PBE0-D3(BJ)": 26.0, "r²SCAN-D4": 22.9, "LC-ωPBE-D3(BJ)": 31.5, "ωB97M-V in C-PCM": 31.3}, "range_over_the_methods_kJ_per_mol": 8.6, "that_range_as_percent_of_ωB97M-V's_barrier": 28, "by_ωB97M-V_it_runs": "from intermediate 1 to saddle 2", "its_parts_by_ωB97M-V_kJ_per_mol": {"energy_in_a_vacuum": 35.5, "the_continuum": 11.9, "zero_point_energy": -16.8, "thermal_enthalpy": -0.1, "minus_T_times_entropy": 0.5}, "the_same_rise_by_the_structures'_B3LYP-D4_kJ_per_mol": 30.2}, "rates": [{"celsius": 25, "barrier_by_ωB97M-V_kJ_per_mol": 30.9, "log10_of_the_rate_per_second_with_1_mol_per_L_of_etchant": {"ωB97M-V": 7.4, "PBE0-D3(BJ)": 8.2, "r²SCAN-D4": 8.8, "LC-ωPBE-D3(BJ)": 7.3, "ωB97M-V in C-PCM": 7.3}}, {"celsius": 80, "barrier_by_ωB97M-V_kJ_per_mol": 31.1, "log10_of_the_rate_per_second_with_1_mol_per_L_of_etchant": {"ωB97M-V": 8.3, "PBE0-D3(BJ)": 9.0, "r²SCAN-D4": 9.4, "LC-ωPBE-D3(BJ)": 8.2, "ωB97M-V in C-PCM": 8.2}}], "net_reaction": {"about": "That bond's reaction with the neutral reagent, between separate molecules in the continuum with no explicit water, each at 1 mol/L but for water, which is pure. Against eight measured equilibria, ωB97M-V's net reactions are 28 kJ/mol (109%) too favourable for the four in which HF replaces a borate's OH, and 6 (47%) off on average for the rest. Against the NBS tables (Wagman et al., J. Phys. Chem. Ref. Data 11, Suppl. 2, 1982), ωB97M-V in SMD hydrates a lone HF 14 kJ/mol (43%) too weakly, and a water 4 kJ/mol (16%) too strongly, which by itself makes the side with HF too high.", "smiles": "F + [O]=[W](=[O])([OH])[O][W](=[O])(=[O])[OH] >> [O]=[W](=[O])([OH])[F] + [O]=[W](=[O])([OH])[OH]", "free_energy_at_25_C_kJ_per_mol": {"ωB97M-V": -12.1, "PBE0-D3(BJ)": -7.8, "r²SCAN-D4": -14.9, "LC-ωPBE-D3(BJ)": -10.4, "CCSD(T)": 1.3, "ωB97M-V in C-PCM": -11.5}, "energy_without_thermal_terms_by_ωB97M-V_kJ_per_mol": -3.3}, "other_saddles_or_held_points": {"about": "These are the structures' own B3LYP-D4 energies, with no thermal terms, above the reactants' complex. None is on the paths above.", "list": [{"between": ["the reactants' complex", "a side reaction's product"], "is_a_saddle": true, "energy_kJ_per_mol": 23.8, "changing_bonds_ang": ["O–H 1.27", "W–F 3.28", "W–F 2.41", "F–H 1.10"]}]}, "starts_in_the_search": 12818, "series": ["MO₂(OH)–OMO₂OH, in which what changes is the element M", "WO₂(OH)–OWO₂OH with each etchant"], "structures_ang": {"the separate cluster": ["O -0.228 2.588 -0.839", "W -0.956 1.049 -1.123", "O -0.570 0.574 -2.736", "O -2.811 1.260 -0.918", "O -0.239 -0.227 0.076", "W 1.154 -0.671 1.278", "O 2.332 -1.953 0.576", "O 2.083 0.738 1.639", "O 0.449 -1.233 2.748", "H -3.438 0.774 -1.482", "H 2.223 -2.899 0.780"], "the reactants' complex": ["O 2.441 1.873 -0.803", "W 1.515 0.439 -1.192", "O 2.003 -0.125 -2.774", "O 1.866 -0.834 0.009", "O -0.366 0.850 -1.155", "W -1.840 0.314 -0.116", "O -2.390 -1.230 -0.677", "O -3.140 1.446 -0.280", "O -1.392 0.212 1.698", "F 0.753 -1.361 2.094", "H 1.247 -1.142 1.235", "H -0.697 -0.445 1.962"], "saddle 1": ["O -0.233 -3.023 -1.526", "W -1.034 -1.530 -1.104", "O -2.410 -1.313 -2.157", "O -1.570 -1.585 0.626", "O 0.141 -0.039 -1.147", "W 1.225 1.056 -0.018", "O 2.195 1.888 -1.178", "O 2.346 0.111 0.898", "O 0.569 2.556 0.948", "F -0.359 0.175 1.634", "H -0.965 -0.668 1.245", "H 0.095 2.373 1.778"], "intermediate 1": ["O -3.313 -0.651 -0.994", "W -1.574 -0.815 -1.205", "O -0.971 -2.165 -0.221", "O -1.216 -1.112 -2.901", "O -0.644 0.709 -0.546", "W 0.887 1.351 0.406", "O 0.182 2.710 1.203", "O 1.796 1.970 -0.925", "O 0.748 -0.668 1.205", "F 2.400 1.122 1.585", "H 0.182 -1.371 0.771", "H 1.524 -1.081 1.621"], "saddle 2": ["O 0.233 2.330 -1.688", "W -0.893 1.351 -0.523", "O -2.555 1.841 -0.651", "O -0.347 1.481 1.212", "O -0.748 -0.359 -0.874", "W 0.813 -1.980 0.561", "O 0.482 -0.706 1.802", "O 1.673 -3.200 1.453", "O 1.951 -1.396 -0.621", "F -0.636 -2.994 -0.157", "H 0.091 0.464 1.566", "H -0.063 3.169 -2.081"], "the products' complex": ["O 1.626 -1.300 0.950", "W 0.291 -1.973 0.065", "O 0.432 -3.702 0.033", "O 0.326 -1.316 -1.687", "O -1.309 -1.499 0.917", "W -0.074 2.117 0.073", "O 0.314 1.306 -1.445", "O -1.251 1.149 0.960", "O -0.810 3.652 -0.306", "F 1.490 2.380 1.119", "H 0.362 -0.309 -1.723", "H -1.397 -0.505 1.045"]}, "run_times": ["search by a learned potential (OrbMol-v2) plus a model of solvation, 4 runs (11 to 12 atoms): 97 to 1,294 s each on 16 vCPUs (AMD EPYC, Intel Xeon).", "convergence of saddles, with the descents to their ends, by B3LYP-D4 in C-PCM water, in PySCF, 4 runs (12 atoms): 265 to 983 s each on 8 vCPUs (AMD EPYC).", "relaxation of the lowest candidates by B3LYP-D4 in C-PCM water, in PySCF, 4 runs (11 to 12 atoms): 250 to 675 s each on 8 vCPUs (AMD EPYC, Intel Xeon).", "vibrations by B3LYP-D4 in C-PCM water, in PySCF, 7 runs (11 to 12 atoms): 156 to 300 s each on 16 vCPUs (AMD EPYC, Intel Xeon).", "def2-TZVPD single points in PySCF, in four functionals in SMD water, and in ωB97M-V also in C-PCM and a vacuum, 11 runs (1 to 12 atoms): 8 to 659 s each on 4 vCPUs (AMD EPYC, Intel Xeon).", "relaxation of the lowest candidates by B3LYP-D4 in C-PCM water, in PySCF, 4 runs (1 to 7 atoms): 10 to 78 s each on 4 vCPUs (AMD EPYC).", "search by a learned potential (OrbMol-v2) plus a model of solvation, 3 runs (2 to 7 atoms): 11 to 144 s each on 4 vCPUs (AMD EPYC).", "vibrations by B3LYP-D4 in C-PCM water, in PySCF, 3 runs (2 to 7 atoms): 7 to 67 s each on 4 vCPUs (AMD EPYC)."]}